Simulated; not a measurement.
{"formula": "Zn3Sn2O7", "space_group": "Cmc2_1", "property": "electronic permittivity and Born charges", "method": {"name": "HSE06 perturbation theory, with the ions held, on the structure from r²SCAN", "program": "dft", "known_error": "In our tests of HSE06 on 19 crystals without moments, the electronic permittivity was typically 2% from the measured one, and at worst 35% too low."}, "notes": ["The indices and the reflectance, at normal incidence, hold well below the gap and above the vibrations, and the polarisability is by Clausius and Mossotti's relation. A single permittivity is a mean over directions, and the single index and the reflectance follow from the mean electronic permittivity. The principal indices are listed lowest first, and the birefringence is their spread.", "Tensors have x along a and y in the plane of a and b, and a Born tensor is that of the atom at its site's listed position, with a row for each direction of the field. An element's sites are numbered in the structure's order.", "The structure's stability wasn't tested in HSE06.", "The values leave out spin–orbit coupling.", "The remaining notes are on the crystal's structure and ground state.", "The gap of an oxide of Zn, Cd, In or tetravalent Sn in r²SCAN is often half the real one."], "caution": "Some of these results are doubtful; see the notes after them.", "values": {"electronic_permittivity": 4.12, "refractive_index": 2.03, "principal_refractive_indices": [2.021, 2.027, 2.039], "birefringence": 0.019, "reflectance_below_the_gap": 0.115, "electronic_polarisability_Å3_per_formula_unit": 16.2, "electronic_permittivity_tensor": [[4.08, 0, 0], [0, 4.11, 0], [0, 0, 4.16]], "born_charges_e": [{"site": "Zn1", "mean": 2.33, "tensor": [[2.26, 0, 0], [0, 2.33, 0.14], [0, 0.2, 2.39]]}, {"site": "Zn2", "mean": 2.29, "tensor": [[2.39, -0.07, -0.08], [0.01, 2.2, 0.11], [-0.03, 0.15, 2.27]]}, {"site": "Sn", "mean": 4.22, "tensor": [[4.06, 0.12, -0.23], [-0.23, 4.35, -0.2], [-0.19, 0.18, 4.25]]}, {"site": "O1", "mean": -2.24, "tensor": [[-2.71, 0, 0], [0, -2.05, -0.09], [0, -0.21, -1.97]]}, {"site": "O2", "mean": -2.2, "tensor": [[-1.91, -0.12, -0.19], [-0.11, -2.34, 0.36], [-0.1, 0.43, -2.35]]}, {"site": "O3", "mean": -2.2, "tensor": [[-1.86, -0.14, -0.2], [-0.16, -2.37, 0.33], [-0.14, 0.38, -2.36]]}, {"site": "O4", "mean": -2.15, "tensor": [[-2.46, -0.01, -0.01], [-0.03, -1.98, -0.05], [0.03, -0.19, -2.02]]}]}, "structure": {"cell": {"a": 18.785, "b": 5.327, "c": 5.312}, "sites": [["Zn", "4a", 0, 0.2465, 0], ["Zn", "8b", 0.2045, 0.2764, 0.0667], ["Sn", "8b", 0.1038, 0.2473, 0.5294], ["O", "4a", 0, 0.1204, 0.6242], ["O", "8b", 0.0745, 0.4185, 0.2014], ["O", "8b", 0.1358, 0.0826, 0.8558], ["O", "8b", 0.2056, 0.3692, 0.4386]], "relaxed_in": "r²SCAN", "starting_structure": "a calculated one from the Alexandria database"}, "ground_state": {"method": "r²SCAN", "program": "dft", "energy_above_hull_meV_per_atom": 55, "magnetic_order": "none"}, "notes_on_the_results": {"notes": ["Those differ slightly, which adds to the error of any difference between the runs, and can by itself fail a check.", "The field's k-mesh was a little too coarse. So HSE06's response is corrected by two thirds of the change that r²SCAN shows from that mesh to a converged one, since HSE06's electronic permittivity changed by about that share in our tests. Uncorrected, the mean electronic permittivity is 4.08."]}, "run_times": {"this_property": ["HSE06 single point (24 atoms, 24 k-points): 17 s on 16 vCPUs (AMD EPYC).", "HSE06 DFPT permittivity and Born charges with their ground state (24 atoms, 24 k-points): 24 min on 16 vCPUs (Intel Xeon).", "r²SCAN DFPT permittivity and Born charges with their ground state (24 atoms, 24 k-points): 64 s on 16 vCPUs (AMD EPYC).", "r²SCAN DFPT permittivity and Born charges with their ground state (24 atoms, 75 k-points, further k-points of its own for the field's response): 4.2 min on 4 vCPUs (AMD EPYC).", "Together these used 7.1 vCPU-hours."]}}